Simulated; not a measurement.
{"material": "amorphous SiO₂/largely crystalline HfO₂ with an oxide layer of 75% Al and 25% Ac", "family": "dipole layers between amorphous silica and largely crystalline hafnia", "design": {"dopant": "Ac", "codopant": "Al", "share": 75}, "added_cations_1e14_per_cm2": {"Ac": 1.81, "Al": 5.44}, "method": "Learned potentials made this structure. NEP89 quenched the two films, and PET-MAD relaxed them, and then, with every mass set to 25 u, melted the middle of the stack at 5000 K, held it at 3200 K for 4.5 ps, cooled it to 1400 K in 9 ps and then to 100 K, and relaxed it. r²SCAN at 500 eV (PAW, Γ point, dipole correction) then relaxed it for up to 12 steps, towards 0.12 eV/Å. Atoms tagged 0 stayed where the potentials put them, and those tagged 2 moved as one body. The undoped stacks' and crystalline oxides' values were calculated beforehand in the DFT code, with the same PAW files. A threshold shift is the vacuum step of a blank, which is the same stack with a layer of HfO₂, less this stack's.", "check_against_measurements": "This method missed its check: for six elements, differences between mean shifts were 0.32 V off, where 0.25 was allowed and predicting no change gives 0.44. That supports a large change's direction, and not its size. The other quantities are unchecked. No measured shift was compared for Ac. Measured with Al alone, in other stacks: +40 mV for each 10¹⁴/cm² (Suarez-Segovia et al., IEEE Electron Device Letters), and +0.12 V for 0.56 nm of its oxide (Zheng et al., IEEE Transactions on Electron Devices, 2022).", "limits": "There is no silicon channel, gate metal or fixed charge, and the layer was put at the interface by hand. The potentials have no explicit long-range electrostatics. PET-MAD's energies favour large dipoles more than r²SCAN's do, so it probably exaggerates differences between layers. The slab's free faces can set its gap. The melt's height is fixed by an assumed volume for each oxide, which the added thickness mostly repeats.", "note": "This is one small glass. Its step scatters from glass to glass by 0.6 to 1.2 V, depending on the layer, so only the mean of many is a prediction. A state's shares are as the DFT code divides it among the atoms, and another division would give other shares.", "zero_of_the_shifts": "The blank only adds HfO₂ to HfO₂, which should shift nothing, yet its vacuum step lies 0.26 ± 0.05 V from that of the stack with no layer, for an unknown cause. So the zero of these shifts is unsure by about that much, and those from the blank were mostly more negative than the measured ones. This layer's mean shift is negative from the blank and positive from the stack with no layer, so the calculation doesn't show which way it moves a threshold.", "threshold_shift_of_all_cells_V": {"mean": -0.082, "standard_error": 0.082, "cells": 128, "mean_from_the_stack_with_no_layer": 0.183}, "r2SCAN": {"vacuum_step_hafnia_less_silica_eV": -1.609, "slab_gap_eV": 3.92, "highest_filled_state_shares": {"Si": 0.0, "O": 0.94, "Hf": 0.02, "Al": 0.02, "Ac": 0.01}, "lowest_empty_state_shares": {"Si": 0.0, "O": 0.4, "Hf": 0.59, "Al": 0.0, "Ac": 0.0}, "threshold_shift_V": -0.793, "largest_force_left_eV_per_angstrom": 0.096, "dopants": {"Ac": {"effective_coordination_number": 5.67, "oxygen_bond_angstrom": 2.526, "share_of_its_oxygens_on_Si": 0.4, "share_of_its_oxygens_on_Hf": 0.6}, "Al": {"effective_coordination_number": 4.52, "oxygen_bond_angstrom": 1.838, "share_of_its_oxygens_on_Si": 0.44, "share_of_its_oxygens_on_Hf": 0.56}}, "Si_O_Si_bridges": 41, "oxygens_on_one_Si": 14, "O_O_bonds": 0}, "structure_from_the_learned_potentials": {"cell_angstrom": [10.5, 10.5, 29.0], "elements": "Si O O O O O Si Si Si O O Si O O O O Si O Si O O Si Si O O O Si O O Si O O Si Si O Si O Si O O Si Si Si O O O O O Si O O O O O O O O O Si O O O Si O Si O Si O O O Si O Hf Hf Hf O O O O O O O O O O O O Hf Hf Hf O O Hf Hf Hf O Hf Hf O Hf Hf O O O O O Hf O O O Hf Hf O Hf O O O Hf O Hf O O O O O O O O Hf O O O O O O Hf Hf Hf O Hf O O O O Al O O O O Ac O O O Ac Al Al O Al Al Al O O O O", "tags": "11100010111010010101100000010100011110001100100101010010101101101001010122221122211221111112112221212121112211112111221221111222221221212221112211111111111111111111", "positions_angstrom": [[9.862, 5.784, 11.422], [9.139, 5.356, 10.027], [4.194, 10.149, 9.956], [1.648, 9.165, 5.786], [3.771, 7.743, 5.408], [7.476, 1.032, 6.049], [2.837, 2.147, 12.386], [8.667, 5.42, 8.463], [5.163, 5.9, 14.577], [2.228, 9.014, 11.73], [5.926, 3.921, 11.019], [5.131, 8.196, 6.195], [0.199, 8.21, 14.346], [7.151, 5.95, 8.343], [3.136, 3.356, 7.352], [6.148, 6.651, 11.257], [9.757, 3.975, 6.44], [9.495, 4.705, 12.547], [4.71, 3.02, 7.324], [3.84, 2.276, 11.111], [2.076, 4.228, 9.566], [0.182, 9.459, 6.402], [2.316, 7.725, 6.105], [6.136, 0.165, 8.072], [9.752, 8.157, 6.065], [8.655, 4.036, 7.629], [6.038, 0.501, 6.512], [9.753, 10.094, 12.884], [9.465, 2.635, 5.635], [2.258, 4.674, 11.098], [4.958, 1.707, 6.386], [1.26, 6.576, 5.686], [10.224, 6.617, 6.25], [3.592, 8.992, 10.952], [3.711, 1.994, 13.703], [5.286, 2.543, 10.433], [8.331, 7.594, 14.726], [5.891, 5.716, 7.354], [1.317, 1.88, 8.653], [0.708, 3.971, 7.157], [5.802, 10.383, 9.635], [5.38, 5.284, 11.694], [0.189, 0.71, 8.812], [9.818, 6.382, 7.822], [7.278, 8.673, 12.83], [0.458, 9.828, 7.978], [9.933, 0.17, 5.687], [6.202, 1.206, 10.534], [9.016, 1.282, 6.403], [1.996, 3.572, 12.268], [6.062, 6.858, 6.18], [10.372, 0.566, 10.416], [9.345, 1.273, 8.023], [4.539, 5.926, 8.245], [3.573, 7.617, 10.055], [2.402, 7.455, 7.715], [9.618, 7.284, 11.932], [9.585, 5.311, 5.512], [0.104, 0.766, 12.031], [3.726, 5.34, 11.46], [4.741, 8.423, 7.766], [4.767, 8.707, 12.076], [1.367, 1.579, 16.069], [5.104, 2.772, 8.868], [6.273, 8.258, 11.62], [5.697, 9.625, 5.689], [1.774, 3.389, 8.222], [1.069, 5.776, 11.319], [5.662, 4.224, 6.754], [5.722, 5.14, 13.276], [3.788, 7.325, 8.522], [6.602, 9.093, 10.248], [4.32, 4.49, 23.152], [7.82, 9.742, 23.17], [6.07, 1.826, 22.055], [7.82, 0.71, 21.778], [2.089, 4.405, 19.25], [6.366, 8.593, 16.543], [6.071, 8.448, 23.539], [4.321, 3.237, 21.567], [7.823, 8.492, 21.584], [2.455, 7.002, 19.912], [3.57, 5.703, 14.633], [6.068, 5.637, 23.584], [6.066, 0.391, 23.591], [5.2, 0.381, 17.92], [7.803, 2.06, 17.619], [0.665, 5.97, 19.363], [3.988, 8.032, 19.253], [6.233, 6.39, 17.643], [6.021, 2.636, 19.879], [4.32, 0.71, 21.77], [10.016, 3.913, 14.27], [0.755, 2.786, 19.477], [4.319, 9.744, 23.167], [0.819, 0.711, 21.77], [0.82, 4.491, 23.157], [7.921, 3.136, 19.346], [4.322, 8.489, 21.583], [7.327, 3.442, 16.189], [7.818, 4.49, 23.155], [0.666, 5.971, 17.439], [2.57, 0.394, 23.588], [9.512, 1.884, 19.941], [6.157, 7.646, 19.517], [2.685, 1.941, 19.928], [2.571, 7.08, 22.064], [9.566, 3.198, 23.53], [7.202, 4.52, 18.011], [1.164, 2.994, 15.338], [4.262, 3.764, 19.52], [8.098, 8.292, 19.273], [9.573, 8.45, 23.54], [6.882, 0.199, 16.916], [8.76, 4.851, 15.585], [8.011, 9.976, 18.391], [7.82, 5.965, 21.772], [9.569, 1.828, 22.059], [3.011, 9.627, 18.84], [9.571, 7.081, 22.065], [2.572, 5.638, 23.585], [8.177, 7.007, 17.708], [9.894, 4.322, 19.334], [9.679, 7.22, 19.972], [8.763, 2.406, 15.08], [2.571, 3.198, 23.522], [0.815, 3.238, 21.573], [9.571, 0.393, 23.592], [2.57, 1.827, 22.053], [7.819, 3.238, 21.57], [4.835, 5.513, 18.89], [9.57, 5.638, 23.585], [0.821, 5.963, 21.771], [3.911, 2.987, 17.768], [0.82, 8.488, 21.583], [9.748, 6.822, 16.0], [0.82, 9.745, 23.166], [6.07, 7.08, 22.063], [6.068, 3.196, 23.524], [3.388, 0.978, 18.209], [0.624, 5.603, 14.823], [5.136, 10.095, 15.093], [4.321, 5.963, 21.766], [2.57, 8.45, 23.537], [4.501, 1.227, 15.035], [7.935, 10.289, 15.058], [2.949, 1.059, 16.105], [5.88, 5.25, 15.901], [1.188, 1.79, 17.691], [2.075, 7.242, 13.289], [5.904, 2.1, 15.674], [5.352, 7.523, 14.566], [9.948, 1.941, 12.988], [2.511, 4.813, 16.532], [9.23, 0.821, 14.339], [9.173, 8.353, 13.245], [0.012, 8.43, 16.896], [6.913, 8.713, 14.749], [0.969, 9.146, 15.664], [4.454, 8.587, 15.85], [4.265, 7.455, 17.312], [0.431, 0.406, 15.397], [2.673, 8.676, 15.399], [1.708, 1.002, 12.231]]}, "structure_after_r2SCAN": {"cell_angstrom": [10.5, 10.5, 29.0], "elements": "Si O O O O O Si Si Si O O Si O O O O Si O Si O O Si Si O O O Si O O Si O O Si Si O Si O Si O O Si Si Si O O O O O Si O O O O O O O O O Si O O O Si O Si O Si O O O Si O Hf Hf Hf O O O O O O O O O O O O Hf Hf Hf O O Hf Hf Hf O Hf Hf O Hf Hf O O O O O Hf O O O Hf Hf O Hf O O O Hf O Hf O O O O O O O O Hf O O O O O O Hf Hf Hf O Hf O O O O Al O O O O Ac O O O Ac Al Al O Al Al Al O O O O", "tags": "11100010111010010101100000010100011110001100100101010010101101101001010122221122211221111112112221212121112211112111221221111222221221212221112211111111111111111111", "positions_angstrom": [[9.809, 5.768, 11.407], [9.124, 5.33, 10.007], [4.151, 10.172, 9.877], [1.648, 9.165, 5.786], [3.771, 7.743, 5.408], [7.476, 1.032, 6.049], [2.776, 2.131, 12.339], [8.667, 5.42, 8.463], [5.05, 5.875, 14.482], [2.127, 9.078, 11.576], [5.88, 3.91, 10.996], [5.131, 8.196, 6.195], [0.088, 8.179, 14.293], [7.151, 5.95, 8.343], [3.136, 3.356, 7.352], [6.054, 6.655, 11.2], [9.757, 3.975, 6.44], [9.384, 4.67, 12.487], [4.71, 3.02, 7.324], [3.779, 2.252, 11.06], [2.045, 4.249, 9.548], [0.182, 9.459, 6.402], [2.316, 7.725, 6.105], [6.136, 0.165, 8.072], [9.752, 8.157, 6.065], [8.655, 4.036, 7.629], [6.038, 0.501, 6.512], [9.663, 10.069, 12.828], [9.465, 2.635, 5.635], [2.206, 4.667, 11.081], [4.958, 1.707, 6.386], [1.26, 6.576, 5.686], [10.224, 6.617, 6.25], [3.527, 9.039, 10.875], [3.675, 2.0, 13.638], [5.244, 2.527, 10.428], [8.216, 7.551, 14.644], [5.891, 5.716, 7.354], [1.317, 1.88, 8.653], [0.708, 3.971, 7.157], [5.767, 10.388, 9.618], [5.322, 5.276, 11.646], [0.189, 0.71, 8.812], [9.818, 6.382, 7.822], [7.189, 8.66, 12.769], [0.458, 9.828, 7.978], [9.933, 0.17, 5.687], [6.16, 1.192, 10.547], [9.016, 1.282, 6.403], [1.933, 3.545, 12.219], [6.062, 6.858, 6.18], [10.342, 0.558, 10.396], [9.345, 1.273, 8.023], [4.539, 5.926, 8.245], [3.562, 7.624, 10.045], [2.402, 7.455, 7.715], [9.554, 7.267, 11.893], [9.585, 5.311, 5.512], [0.045, 0.736, 12.008], [3.67, 5.337, 11.43], [4.741, 8.423, 7.766], [4.679, 8.749, 12.024], [1.252, 1.514, 15.937], [5.104, 2.772, 8.868], [6.177, 8.257, 11.572], [5.697, 9.625, 5.689], [1.774, 3.389, 8.222], [1.011, 5.754, 11.318], [5.662, 4.224, 6.754], [5.683, 5.124, 13.216], [3.788, 7.325, 8.522], [6.543, 9.082, 10.208], [4.165, 4.412, 23.006], [7.665, 9.664, 23.024], [5.914, 1.747, 21.909], [7.665, 0.632, 21.631], [1.947, 4.328, 19.126], [6.254, 8.538, 16.452], [5.916, 8.37, 23.393], [4.166, 3.159, 21.421], [7.668, 8.413, 21.438], [2.307, 6.932, 19.773], [3.461, 5.664, 14.49], [5.912, 5.559, 23.438], [5.911, 0.313, 23.445], [5.046, 0.311, 17.767], [7.693, 2.0, 17.499], [0.523, 5.894, 19.238], [3.849, 7.957, 19.132], [6.097, 6.335, 17.537], [5.874, 2.554, 19.745], [4.165, 0.631, 21.624], [9.906, 3.872, 14.197], [0.607, 2.708, 19.33], [4.164, 9.666, 23.02], [0.664, 0.633, 21.624], [0.664, 4.413, 23.011], [7.783, 3.07, 19.214], [4.167, 8.411, 21.437], [7.208, 3.4, 16.085], [7.663, 4.411, 23.009], [0.514, 5.886, 17.327], [2.414, 0.316, 23.442], [9.371, 1.811, 19.808], [6.023, 7.578, 19.391], [2.533, 1.858, 19.79], [2.416, 7.002, 21.918], [9.411, 3.12, 23.384], [7.059, 4.461, 17.913], [1.058, 2.923, 15.208], [4.117, 3.69, 19.382], [7.969, 8.226, 19.134], [9.418, 8.372, 23.394], [6.766, 0.158, 16.817], [8.639, 4.805, 15.507], [7.844, 9.943, 18.329], [7.665, 5.887, 21.626], [9.414, 1.75, 21.913], [2.87, 9.549, 18.717], [9.416, 7.003, 21.919], [2.416, 5.56, 23.439], [8.044, 6.94, 17.586], [9.751, 4.242, 19.206], [9.528, 7.129, 19.843], [8.633, 2.359, 14.995], [2.416, 3.12, 23.376], [0.66, 3.16, 21.427], [9.416, 0.315, 23.445], [2.415, 1.749, 21.907], [7.664, 3.16, 21.424], [4.672, 5.445, 18.756], [9.414, 5.56, 23.439], [0.666, 5.884, 21.625], [3.783, 2.901, 17.645], [0.665, 8.41, 21.437], [9.635, 6.759, 15.906], [0.665, 9.666, 23.02], [5.915, 7.002, 21.917], [5.913, 3.118, 23.378], [3.231, 0.896, 18.072], [0.507, 5.553, 14.713], [5.043, 10.042, 14.989], [4.166, 5.885, 21.62], [2.415, 8.372, 23.391], [4.41, 1.167, 14.949], [7.826, 10.244, 14.979], [2.827, 0.986, 15.969], [5.741, 5.209, 15.806], [1.057, 1.717, 17.553], [2.014, 7.307, 13.193], [5.8, 2.048, 15.581], [5.23, 7.495, 14.464], [9.869, 1.915, 12.936], [2.41, 4.753, 16.415], [9.122, 0.781, 14.271], [9.076, 8.328, 13.199], [-0.107, 8.366, 16.84], [6.801, 8.67, 14.666], [0.85, 9.094, 15.619], [4.345, 8.558, 15.766], [4.152, 7.401, 17.191], [0.301, 0.342, 15.309], [2.561, 8.673, 15.342], [1.644, 0.988, 12.248]]}, "run_times": ["melt and quench of 2 cells with the learned potential PET-MAD, 64 runs (164 atoms): 2,962 to 7,570 s each on 4 vCPUs (AMD EPYC).", "r²SCAN relaxation, 128 runs (164 atoms): 256 to 1,338 s each on 16 vCPUs (AMD EPYC, Intel Xeon).", "HSE06 single point, 4 runs (164 atoms): 573 to 1,251 s each on 16 vCPUs (AMD EPYC, Intel Xeon)."]}